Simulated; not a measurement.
{"formula": "Cs2PaNpS4", "space_group": "P2/m", "property": "plasma frequency and Fermi velocity", "method": {"name": "r²SCAN+rVV10", "program": "The DFT code and BoltzTraP2 26.3.1", "known_error": "In our tests on 28 metals, its plasma frequencies missed the measured ones by 13% in the median and were mostly too high, most of all in the magnets Fe and FeSn, at 1.7 and 2.6 times the measured."}, "notes": ["BoltzTraP2 interpolated the bands from 2470 irreducible k-points. The sums over the Fermi surface are at 300 K, without spin–orbit coupling. The plasma frequency is Drude's, unscreened. All electrons are taken to have one mean free path λ, which isn't calculated. Correlations that make electrons heavier are left out.", "In reality an actinide's 5f bands are much changed by spin–orbit coupling and by correlation, which are left out, so these figures are only a rough guide wherever those bands reach the Fermi level.", "These are the figures of the magnetic order that is given, and can change much with that order.", "The remaining notes are on the crystal's structure and ground state.", "Few compounds of Pa have been made, so a missing competing phase is likelier than usual.", "A partly filled 5f shell has several states in r²SCAN, and a calculation can end in one that is up to 0.1 eV per atom above the lowest, with another gap and another ranking of the magnetic orders.", "The ground state's moments on protactinium and neptunium are the spins alone, without the orbital moments that spin–orbit coupling brings. The real moments on protactinium and neptunium, and their order, may be quite different, or they may vanish.", "r²SCAN puts the filled 5f levels of protactinium and neptunium too high and the empty ones too low, which can close a gap.", "r²SCAN+rVV10 can give a metal moments that are too large, or that the real one lacks, and can choose the wrong order."], "caution": "Some of these results are doubtful; see the notes after them.", "structure": {"cell": {"a": 7.121, "b": 4.072, "c": 8.432, "beta": 105.94}, "sites": [["Cs", "1a", 0, 0, 0], ["Cs", "1e", 0.5, 0.5, 0], ["Pa", "1f", 0, 0.5, 0.5], ["Np", "1g", 0.5, 0, 0.5], ["S", "2m", 0.2249, 0, 0.6875], ["S", "2n", 0.2622, 0.5, 0.3116]], "relaxed_in": "r²SCAN+rVV10", "starting_structure": "a calculated one from the Alexandria database"}, "values": {"plasma_frequency_eV": 1.1, "rms_fermi_velocity_1e5_m_per_s": 1.94, "resistivity_times_mean_free_path_1e-16_ohm_m2": 82.4, "lowest_plasma_frequency_eV": 0.14, "highest_plasma_frequency_eV": 1.52, "resistivity_times_mean_free_path_along_best_axis_1e-16_ohm_m2": 44.7, "resistivity_times_mean_free_path_along_worst_axis_1e-16_ohm_m2": null}, "ground_state": {"method": "r²SCAN+rVV10", "program": "dft", "energy_above_hull_meV_per_atom": 16, "magnetic_order": "antiferromagnetic", "kind_of_order_is_decided_in_this_method": false}, "notes_on_the_results": {"notes": ["The plasma frequency is 1.52 eV along a, 1.12 along b and 0.14 normal to the ab plane, with a root mean square of 1.10. On their own k-mesh, these sums have 0.36 states per eV and atom at the Fermi level.", "The resistivity times λ is 44.7 × 10⁻¹⁶ Ω m² along a, 72.4 along b and 4800 normal to the ab plane, with a harmonic mean of 82.4. A product of over 999 isn't given as a value, since it is only rough, and the k-mesh's noise can make it far too low.", "A plasma frequency under 0.2 eV may be mostly the k-mesh's noise.", "The remaining notes are on the crystal's structure and ground state.", "The magnetic order is undecided, since the lowest states are too close to rank with confidence."]}, "run_times": {"this_property": ["r²SCAN+rVV10 single point with band energies, 13 runs (16 atoms, 180 k-points, spin-polarised): from 2.8 min (bands at 320 k-points) to 8.8 min (bands at 462 k-points) on 16 vCPUs, summing to 85 min.", "BoltzTraP2, band interpolation and Boltzmann transport, 5 runs (16 atoms, 12 bands): from 3 s (52 irreducible k-points) to 26 s (2,470 irreducible k-points) on 4 vCPUs, summing to 41 s.", "Together these used 23 vCPU-hours."]}}